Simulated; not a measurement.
{"formula": "Y2NiCoO6", "space_group": "R-3", "property": "orbital make-up of the electronic states", "method": {"name": "r²SCAN+U (U = 2.4 eV on Ni and 2.3 eV on Co), with Löwdin's projections of the states", "program": "our DFT code", "known_error": "In our tests on eleven compounds of Cr to Ni, VASP's U, which acts on other orbitals than our DFT code's, gave the d states 1 to 9 points more of the valence edge, in one made the lowest empty state another band's, and moved the d states' centre up by up to 0.4 eV and the anion's p down by up to 0.6 in the five where those were compared, while another choice of orbitals often changes a share by 10 to 60% of itself."}, "notes": ["Our DFT code projects the states on free atoms' orbitals, made orthogonal by Löwdin's method, and our own script averages over energy, so counts and shares are approximate.", "A shell's centre is the mean energy of the middle 80% of its filled states, over all its element's atoms, and its marks are the means around their 10% and 90% points. Its count includes its share of the bonds, so a formally empty shell has one too.", "What a shell has below the lowest energy that is counted, as in the 2s bands of N, O and F, is left out, so its count can be short.", "Energies are from the valence-band top, and states are counted down to −12 eV. A shell may have gaps between its marks, so its centre is a mean and needn't be a level. Weight in a distant band can pull a mark far out, and the centre too.", "The U lowers the filled states of the shell that it acts on and raises the empty ones, so these figures depend on its size.", "The shares of the highest filled and the lowest empty state are means over any states that are degenerate with them. Those within 0.3 eV can differ, since a flatter band nearby can outweigh that state.", "The rest of the states lies in shells that aren't named, such as most elements' outer s, or in no orbital, as between the atoms. Most metals' empty p shells aren't projected on, so their neighbours' counts and shares take in part of that weight.", "The d shell of Y is wide enough to take in part of the neighbours' states, so its weight in the filled states can be too high.", "The remaining notes are on the crystal's structure and ground state.", "In our tests on oxides, the gap in r²SCAN with a U missed measured ones by 0.5 eV on average, and was about as often too wide as too narrow.", "r²SCAN+U can choose the wrong magnetic order, or give one to a crystal that really has none."], "caution": "The crystal's structure or ground state is in some doubt; see the notes after the results.", "structure": {"cell": {"a": 5.409, "c": 12.546}, "sites": [["Y", "6c", 0, 0, 0.2544], ["Ni", "3a", 0, 0, 0], ["Co", "3b", 0, 0, 0.5], ["O", "18f", 0.0165, 0.4194, 0.2505]], "relaxed_in": "r²SCAN+U (U = 2.4 eV on Ni and 2.3 eV on Co)", "starting_structure": "a calculated one from the Alexandria database"}, "values": {"filled_shells": {"Y 4d": {"electrons_per_atom": 1.2, "centre_eV": -3.49, "lower_mark_eV": -5.8, "upper_mark_eV": -1.3}, "Ni 3d": {"electrons_per_atom": 8.1, "centre_eV": -3.13, "lower_mark_eV": -5.7, "upper_mark_eV": -1.1}, "Co 3d": {"electrons_per_atom": 6.9, "centre_eV": -4.02, "lower_mark_eV": -6.3, "upper_mark_eV": -1.2}, "O 2p": {"electrons_per_atom": 5.0, "centre_eV": -3.14, "lower_mark_eV": -5.8, "upper_mark_eV": -1.1}}, "shares_within_0.3_eV_of_the_valence_band_top_percent": {"O 2p": 72, "Ni 3d": 22, "Co 3d": 2, "Y 4d": 1, "the rest": 3}, "shares_within_0.3_eV_of_the_conduction_band_bottom_percent": {"O 2p": 47, "Co 3d": 41, "Y 4d": 2, "Ni 3d": 2, "the rest": 7}, "shares_of_the_highest_filled_state_percent": {"O 2p": 73, "Ni 3d": 24, "Y 4d": 1, "the rest": 2}, "shares_of_the_lowest_empty_state_percent": {"O 2p": 45, "Co 3d": 43, "Y 4d": 2, "Ni 3d": 1, "the rest": 9}, "other_spins_edge_below_the_valence_band_top_eV": 0.75, "other_spins_edge_above_the_conduction_band_bottom_eV": 0.48, "top_and_bottom_have_opposite_spins": false}, "ground_state": {"method": "r²SCAN+U", "program": "our DFT code", "energy_above_hull_meV_per_atom": 49, "magnetic_order": "ferromagnetic"}, "notes_on_the_results": {"notes": ["The remaining notes are on the crystal's structure and ground state.", "The crystal's relaxation began in space group P-1 with 10 atoms in the primitive cell, and ended within 0.03 Å of the higher symmetry of space group R-3.", "The crystal lies 49 meV per atom above another structure of this formula, one built by analogy with a form of Sm₂NiCoO₆, in space group P2_1/c.", "The electrons with a U may settle in several states, and this is the lowest that a search found in this cell."]}, "run_times": {"this_property": ["Our DFT code, r²SCAN+U single point with density of states (10 atoms, 7×7×7 k-mesh, 13×13×13 k-mesh for the density of states, spin-polarised): 84 s on 16 vCPUs (AMD EPYC)."]}}